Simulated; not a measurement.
{"formula": "CaMgNiF6", "space_group": "P-31c", "property": "effective masses", "method": {"name": "r²SCAN+U without spin–orbit coupling or phonons, as the bare bands' conductivity masses, averaged over each edge's carriers at 300 K", "program": "The DFT code and BoltzTraP2 26.3.1"}, "notes": ["A carrier's mass is the harmonic mean over directions.", "The distance to the next band is the least at one k-point, among the states within 0.1 eV of the edge.", "A density-of-states mass is that of one band with both spins which would hold as many carriers.", "The moments are held in their order, which a real crystal may have lost at 300 K. Another order, even of nearly the same energy, can halve or double a heavy mass.", "Values are capped at 50 mₑ. A heavier mass is only rough, and the interpolation's noise can make it far too light.", "These masses can depend strongly on the U, and with the same U two codes differed by a quarter in one of our tests. Real carriers in such a crystal may hop as small polarons, which are left out.", "Coordinates of k are in the reciprocal axes of the conventional cell.", "The remaining notes are on the crystal's structure and ground state.", "In our tests on five chlorides and bromides, the gap in r²SCAN with a U was up to 1.5 eV too narrow. We have tested no fluoride, whose gap may be several eV too narrow.", "r²SCAN+U can choose the wrong magnetic order, or give one to a crystal that really has none."], "caution": "Some of these results are doubtful; see the notes after them.", "structure": {"cell": {"a": 5.177, "c": 9.76}, "sites": [["Ca", "2b", 0, 0, 0], ["Mg", "2c", "1/3", "2/3", 0.25], ["Ni", "2d", "2/3", "1/3", 0.25], ["F", "12i", 0.0036, 0.3555, 0.139]], "relaxed_in": "r²SCAN+U (U = 2.4 eV on Ni)", "starting_structure": "a calculated one from the Alexandria database"}, "values": {"electron_mass_mₑ": "over 50", "electron_masses_by_direction_mₑ": {"in the ab plane": "over 50", "along c": "over 50"}, "electron_density_of_states_mass_mₑ": 31, "effective_density_of_conduction_states_at_300_K_per_cm3": 4.4e+21, "conduction_bottom_at": "M", "distance_to_the_next_conduction_band_of_its_spin_eV": 0.0, "distance_to_the_conduction_bottom_of_the_other_spin_eV": 0.81, "hole_mass_mₑ": 43, "hole_masses_by_direction_mₑ": {"in the ab plane": 39, "along c": "over 50"}, "hole_density_of_states_mass_mₑ": 29, "effective_density_of_valence_states_at_300_K_per_cm3": 3.9e+21, "valence_top_at": "near k = (0.55, −0.11, 0.23)", "distance_to_the_next_valence_band_of_its_spin_eV": 0.0, "distance_to_the_valence_top_of_the_other_spin_eV": 0.15}, "ground_state": {"method": "r²SCAN+U", "program": "dft", "energy_above_hull_meV_per_atom": 20, "magnetic_order": "ferromagnetic", "kind_of_order_is_decided_in_this_method": false}, "notes_on_the_results": {"notes": ["The conduction band comes within 0.02 eV of its bottom at a point near k = (0.55, −0.11, 0.23) too.", "Electrons, whose edge lies at M: 66 mₑ in the ab plane and 140 along c, with a harmonic mean of 80. Their band comes within 0.02 eV of that edge at a point near k = (0.55, −0.11, 0.23), where the gap counts as direct. Their density-of-states mass, that of one band with both spins which would hold as many carriers as all their valleys do, is 31.3 mₑ. At the edge's own wavevector, the next band of its spin lies 0.03 eV higher. Among the states within 0.1 eV of the edge, that vertical distance falls to zero. The other spin's edge lies about 0.81 eV higher.", "Holes, whose edge lies at a point near k = (0.55, −0.11, 0.23): 39.3 mₑ in the ab plane and 51 along c, with a harmonic mean of 42.6. Their density-of-states mass, that of one band with both spins which would hold as many carriers as all their valleys do, is 29.1 mₑ. At the edge's own wavevector, the next band of its spin lies 0.01 eV lower. Among the states within 0.1 eV of the edge, that vertical distance falls to zero. The other spin's edge lies about 0.15 eV lower.", "A check of the slopes at some points suggests that the interpolation makes the electrons about 12% too heavy.", "The remaining notes are on the crystal's structure and ground state.", "The magnetic order is undecided, since the lowest states are too close to rank with confidence."], "on_the_method": {"known_error": "We have no test on magnets or on bands as narrow as its electrons' and holes', whose masses depend strongly on the functional and the U, and whose real carriers often hop as small polarons."}}, "run_times": {"this_property": ["r²SCAN+U single point with band energies, 5 runs (18 atoms, 196 k-points, spin-polarised): from 9 s (bands at 2 k-points) to 49 s (bands at 320 k-points) on 16 vCPUs (AMD EPYC), summing to 2.3 min.", "BoltzTraP2, band interpolation and Boltzmann transport (18 atoms, 14 bands, 40 irreducible k-points): 6 s on 4 vCPUs (AMD EPYC).", "Together these used 37 vCPU-minutes."]}}